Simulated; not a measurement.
{"formula": "Hf6CoTe2", "space_group": "P-62m", "property": "Bader charges", "method": {"name": "r²SCAN, with Bader's analysis of the density", "program": "our DFT code", "known_error": "In our tests on over 100 crystals, our DFT code's and VASP's mean charges of an element differed by 0.01 e in the median, and by about 0.3 e at most, in perchlorates, where our DFT code's match a calculation with all the electrons."}, "notes": ["Sites are numbered by element in the order of the structure's list, and are given only where an element's atoms differ by 0.05 e or more.", "A Bader charge is not an oxidation state: in a salt it's usually smaller, and in an alloy it also counts how the atoms share the space.", "Our own script averages the atoms' charges, and gives any maximum of the density on a bond between two like atoms of a non-metal or metalloid to those atoms.", "Electrons between the atoms, as in an electride, count as an atom's unless the density has a maximum there.", "The values leave out spin–orbit coupling."], "caution": "The crystal's structure or ground state is in some doubt; see the notes after the results.", "structure": {"cell": {"a": 7.68, "c": 3.576}, "sites": [["Hf", "3f", 0.4014, 0, 0], ["Hf", "3g", 0.7626, 0, 0.5], ["Co", "1a", 0, 0, 0], ["Te", "2d", "1/3", "2/3", 0.5]], "relaxed_in": "r²SCAN", "starting_structure": "a calculated one from the Alexandria database"}, "values": {"mean_charges_e": {"Hf": 0.92, "Co": -2.07, "Te": -1.71}, "charges_of_unlike_sites_e": {"Hf1": 0.86, "Hf2": 0.97}, "mean_basin_volumes_Å3": {"Hf": 17.6, "Co": 19.9, "Te": 28.6}}, "ground_state": {"method": "r²SCAN", "program": "our DFT code", "energy_above_hull_meV_per_atom": 6, "magnetic_order": "antiferromagnetic", "kind_of_order_is_decided_in_this_method": false}, "notes_on_the_results": {"notes": ["The remaining notes are on the crystal's structure and ground state.", "The magnetic order is undecided, since the lowest states are too close to rank with confidence. DFT often gives a metal weak moments that the real one lacks, so this one's may not be real."]}, "run_times": {"this_property": ["Our DFT code, r²SCAN single point with Bader charges (18 atoms, 512 k-points, spin-polarised): 11 min on 16 vCPUs (AMD EPYC)."]}}